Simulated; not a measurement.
{"formula": "NbMnIrGa", "space_group": "F-43m", "property": "relaxed structure and formation energy", "method": {"name": "r²SCAN", "program": "dft", "known_error": "On magnetic metals in our tests, it missed measured formation enthalpies by 0.08 eV per atom and volumes by 2% on average. Its competing phases and elements may have used any of our builds. Put on one zero, their energies agreed within 0.13 meV per atom in nine of ten, but about one magnetic run in fifty ended in another state."}, "notes": ["A learned potential took the relaxation's first steps, and DFT finished it. No distortion of lower symmetry was looked for, except any that an order of spins or orbitals brings, so the crystal may be unstable against one.", "The values with spin–orbit coupling rest on a further run, with no atom moved and the spins started along c. All the others leave it out.", "The hull is built from a list of measured and predicted phases of these elements, in the same method. Most of those were relaxed by a learned potential and then loosely by DFT, which in a few left the potential's cell as it was.", "In our tests the cohesive energies of 22 transition metals missed by 0.4 eV per atom on average, and a compound carries its elements' errors in proportion.", "The states at the Fermi level are averaged over about 0.1 eV.", "Our list of phases has no other structure of this formula, so none was compared.", "r²SCAN can give a metal moments that are too large, or that the real one lacks, and can choose the wrong order."], "caution": "Some of these results are doubtful; see the notes after them.", "values": {"formation_energy_eV_per_atom": -0.389, "energy_above_hull_meV_per_atom": 121, "cohesive_energy_eV_per_atom": 5.29, "band_gap_eV": 0.0, "states_at_fermi_level_per_eV_per_atom": 0.53, "unenhanced_sommerfeld_coefficient_mJ_per_K2_per_mol_of_atoms": 1.24, "density_g_per_cm3": 11.35, "volume_Å3_per_atom": 14.99, "magnetic_order": "antiferromagnetic", "kind_of_order_is_decided_in_this_method": true, "net_moment_μB_per_formula_unit": 0.0, "formation_energy_with_spin_orbit_eV_per_atom": -0.387, "band_gap_with_spin_orbit_eV": 0.0, "states_at_fermi_level_with_spin_orbit_per_eV_per_atom": 0.55, "dimensions_of_bonding": 3, "is_polar": false, "nearest_neighbours_Å": {"Mn–Ga": 2.69, "Nb–Ir": 2.69, "Nb–Mn": 2.69}, "neighbours": {"Nb": "4 Mn at 2.69 Å, 4 Ir at 2.69 Å and 6 Ga at 3.11 Å", "Mn": "4 Nb at 2.69 Å, 4 Ga at 2.69 Å and 6 Ir at 3.11 Å", "Ir": "4 Nb at 2.69 Å, 4 Ga at 2.69 Å and 6 Mn at 3.11 Å", "Ga": "4 Mn at 2.69 Å, 4 Ir at 2.69 Å and 6 Nb at 3.11 Å"}, "lowest_mixture_of_other_formulas": [{"formula": "NbIrGa", "space_group": "P-62m", "share_of_atoms": 0.525, "formation_energy_eV_per_atom": -0.635, "structure_is_from": "OQMD"}, {"formula": "Mn3Ir", "space_group": "Pm-3m", "share_of_atoms": 0.3, "formation_energy_eV_per_atom": -0.363, "structure_is_by_analogy": true}, {"formula": "Nb3Ga2", "space_group": "P4/mbm", "share_of_atoms": 0.125, "formation_energy_eV_per_atom": -0.449, "structure_is_from": "the Materials Project"}, {"formula": "MnGa", "space_group": "P4/mmm", "share_of_atoms": 0.05, "formation_energy_eV_per_atom": -0.236, "structure_is_from": "the Materials Project"}], "energy_above_that_mixture_meV_per_atom": 121}, "structure": {"cell": {"a": 6.213}, "sites": [["Nb", "4a", 0, 0, 0], ["Mn", "4c", 0.25, 0.25, 0.25], ["Ir", "4d", 0.75, 0.75, 0.75], ["Ga", "4b", 0.5, 0.5, 0.5]], "relaxed_in": "r²SCAN", "before_relaxation": {"source": "a calculated one from the Open Quantum Materials Database", "space_group": "F-43m", "cell": {"a": 6.132}, "sites": [["Nb", "4a", 0, 0, 0], ["Mn", "4c", 0.25, 0.25, 0.25], ["Ir", "4d", 0.75, 0.75, 0.75], ["Ga", "4b", 0.5, 0.5, 0.5]]}}, "notes_on_the_results": {"notes": ["The formation energy is relative to bcc Nb, antiferromagnetic δ-Mn (lower in r²SCAN than its usual form), fcc Ir and α-Ga.", "In its magnetic order, a distortion strains the crystal by up to 2.1%, which is averaged out in the structure that is given."]}, "run_times": {"relaxation_and_ground_state": ["The learned potential PET-OMat, first guess at the structure, which DFT may not use (4 atoms): 9 s on 4 vCPUs (AMD EPYC).", "r²SCAN single point, 8 runs (spin-polarised): from 9 s (4 atoms, 6×6×6 k-mesh) to 76 s (8 atoms, 720 k-points) on 4 vCPUs (Intel Xeon), summing to 3.6 min.", "r²SCAN single point (16 atoms, 256 k-points, spin-polarised, light settings): 14 s on 16 vCPUs (AMD EPYC).", "r²SCAN relaxation (4 atoms, 9×9×9 k-mesh, spin-polarised, 6 steps): 20 s on 4 vCPUs (Intel Xeon).", "r²SCAN relaxation, 2 runs (spin-polarised): 6 s (4 atoms, 15×15×15 k-mesh, 4 steps) and 33 s (8 atoms, 294 k-points, 8 steps) on 16 vCPUs.", "r²SCAN single point with band energies (8 atoms, 720 k-points, bands at 186 k-points, spin-polarised): 15 s on 16 vCPUs (AMD EPYC).", "r²SCAN single point with density of states (8 atoms, 245 k-points, 1,960-point k-mesh for the density of states, spin-polarised): 29 s on 16 vCPUs (Intel Xeon).", "r²SCAN+SOC single point with density of states (8 atoms, 245 k-points, 1,960-point k-mesh for the density of states): 19 s on 16 vCPUs (AMD EPYC).", "Together these used 47 vCPU-minutes."]}}